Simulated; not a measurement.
{"film": "amorphous In–Zn oxide (In:Zn = 1:5)", "defect": "one added H", "method": "Plane-wave PAW DFT in VASP 6.6.1, with the potentials In_d, Ga_d_GW, Zn, O and H, at 450 eV, in a periodic amorphous cell of about 72 metal atoms, made self-consistent at the one k-point (¼, ¼, ¼). Each run begins with a rough one in PBEsol, which in a charged cell gives a BRMIX warning, as it starts from neutral atoms. Every run is a single point at a structure that r²SCAN relaxed in our DFT code, in a cell that a learned potential had quenched. A defect's structure is a minimum from a search about one site. It needn't be the lowest there, nor its charge the stable one. The cell has one defect for about 100 O, and a uniform background cancels any charge. Its O are matched to the perfect film's by the least movement, which also names any vacant site, and a distance from the defect is from the nearest of that site and its H. r²SCAN and LAK are meta-GGAs, and HSE06 is a screened hybrid. A quadrupole coupling, as NMR sees it, is C_Q = eQV_zz/h, where V_zz is the largest principal value in size of the electric field gradient at the nucleus, with the atoms at rest and no spin. η is that tensor's asymmetry, from 0 to 1, and near 1 the sign of C_Q means little. Q is 2.85783 for ²H, −25.58 for ¹⁷O, 772 for ¹¹⁵In, 107 for ⁷¹Ga and 122 for ⁶⁷Zn, in mb (Pyykkö, Mol. Phys. 116, 1328, 2018), the last good to 8%. The cores are frozen, so their polarisation is left out. The atoms described are any H, any hydroxyl's O, the nearest metal to any H on metal and, where electrons are trapped, the nearby metal or pair of metals whose spheres gain most s electrons in r²SCAN. Beside an H, those must also match the metals that hold the electrons in our DFT code. If that leaves no O or no metal, the most changed one is added, which is that within 4 Å whose 1s level the defect moves most, up or down. In, Ga and Zn count as bonded to O within 2.65, 2.35 and 2.5 Å, and to H within 2.45, 2.2 and 2.25, and H to O within 1.3.", "film's_making": "The film is modelled by 6 cubic, periodic and stoichiometric cells of 150 atoms, with no surface and no hydrogen of their own. A learned potential cooled each from a melt, at 30 K/ps from 1,900 to 700 K, at no pressure. Most compositions were cooled more slowly, but those like this one then tend to crystallise. 2 more of this film's cells were dropped for beginning to crystallise. r²SCAN relaxed the cells to zero pressure, though a cube keeps a shear stress of about 1 GPa, and aged them: it put a vacancy (neutral, and +2) or a proton at each O, or a hydride beside each metal atom, relaxed, undid that and relaxed again, and kept any form that was over 0.04 eV lower with no O–O or metal–metal bond. A wider search can still find lower ones. A sputtered or ALD film isn't made so, and its structure may differ.", "known_errors": "Against PySCF's r²SCAN with all electrons in 11 small molecules, the gradients at In, Ga and Zn were on average 10 to 12% too small with the usual potentials, and 2 to 4% with semicore ones, which free the next s and p shells. With either they were about 4% too small at O, and 3% too large at H. In four cells of amorphous InGaZnO₄, semicore potentials raised In's by 10%, Ga's by 9% and Zn's by 4%. No value here is corrected for that. In five defects' cells with the usual potentials, a cutoff of 600 eV or four k-points moved an element's in r²SCAN by under 1% on average. No larger cell was tried, and no second code has repeated a film.", "lab_check": "Against seven measured couplings of Zn, Ga and O in crystalline oxides and hydroxides, r²SCAN's median miss was 20%, which misses our bar of 15%, LAK's 20% and HSE06's 18%. r²SCAN's were 20 to 26% too small at three Ga, 43% at the one Zn, and up to 17% too large at three O. With semicore potentials, which we tried afterwards, its median miss was 18%. We found none at In or H, or in a film.", "series": "Quadrupole couplings: added H atoms in amorphous In–Zn oxide (In:Zn = 1:5)", "cell": {"name": "cell 4, site 115", "atoms_with_no_defect": "In12 Zn60 O78", "side_Å": 12.29, "film's_density_g/cm³": 5.92}, "charge": "−1", "hydrogen_is": "H on metal", "atoms_within_4_Å_of_the_defect_or_described_below,_by_their_numbers_in_this_cell,_xyz_in_Å": "H 150: 0.00 0.00 0.00; Zn 68: -0.82 1.32 -0.41; Zn 35: 0.26 -1.28 -1.02; O 111: 0.33 -2.10 0.77; Zn 48: -1.17 -1.18 1.72; Zn 38: 1.66 -0.95 1.64; O 139: 2.22 0.89 1.19; O 115: 0.64 2.42 -1.17; O 101: 1.48 -0.39 -2.31; O 120: -1.14 2.16 1.32; O 114: -2.12 0.64 -1.76; O 91: 0.25 -0.30 2.88; O 98: -2.73 -0.31 1.14; In 0: 0.61 1.79 2.42; Zn 71: 2.23 2.47 0.04; Zn 44: 1.12 1.49 -2.81; O 119: -0.67 -2.12 -2.56; Zn 18: -3.56 0.63 -0.35; Zn 27: -2.77 1.42 2.18; In 1: -2.70 -1.45 -2.44; Zn 43: 0.34 -0.94 -3.84", "about_this_form": ["This form came from a search for H on metal, which usually isn't the lowest at this charge: in r²SCAN a hydroxyl beside a metal–metal bond is often lower."], "nuclei": [{"nucleus": "²H of atom 150", "is": "an H on metal", "neighbours_(and_how_many_O_each_metal_has)": "Zn at 1.61 Å (3 O), Zn at 1.66 Å (3 O); nearest O at 2.27 and 2.67 Å", "C_Q_MHz": {"r²SCAN": 0.072, "LAK": 0.074, "HSE06": 0.074}, "η": {"r²SCAN": 0.49, "LAK": 0.5, "HSE06": 0.49}}, {"nucleus": "¹⁷O of atom 111", "is": "the most changed O within 4 Å", "neighbours_(and_how_many_O_each_metal_has)": "Zn at 1.90 Å (4 O), Zn at 1.96 Å (4 O), Zn at 1.98 Å (3 O), Zn at 2.01 Å (4 O); H at 2.27 Å", "from_the_defect_Å": 2.27, "in_the_perfect_film": "Zn at 1.86 Å (3 O), Zn at 1.97 Å (4 O), Zn at 1.98 Å (4 O), Zn at 2.03 Å (4 O)", "moved_from_there_Å": 0.19, "in_the_perfect_film_in_r²SCAN": {"C_Q_MHz": -2.71, "η": 0.27}, "C_Q_MHz": {"r²SCAN": 1.42, "LAK": 1.46, "HSE06": 1.38}, "η": {"r²SCAN": 0.67, "LAK": 0.66, "HSE06": 0.64}}, {"nucleus": "⁶⁷Zn of atom 68", "is": "the nearest metal to an H on metal", "neighbours": "O at 1.95, 1.98 and 1.99 Å; H at 1.61 Å; nearest metal Zn at 2.82 Å", "from_the_defect_Å": 1.61, "in_the_perfect_film": "O at 1.96, 1.97, 2.02 and 2.06 Å; nearest metal Zn at 2.68 Å", "moved_from_there_Å": 0.19, "in_the_perfect_film_in_r²SCAN": {"C_Q_MHz": 46.8, "η": 0.04}, "C_Q_MHz": {"r²SCAN": -8.5, "LAK": -8.5, "HSE06": -8.8}, "η": {"r²SCAN": 0.43, "LAK": 0.42, "HSE06": 0.38}}], "other_atoms_within_4_Å": {"columns": "the atom (and its neighbours), its distance from the defect in Å, C_Q in MHz in the perfect film in r²SCAN, the same here in r²SCAN, LAK and HSE06, and η here in r²SCAN", "rows": ["Zn 35 (3 O and 1 H, was 3 O) 1.66 52.4 29.5 30.1 30.0 0.54", "Zn 48 (4 O) 2.40 16.7 -26.3 -26.7 -27.6 0.11", "Zn 38 (4 O) 2.52 20.6 25.5 25.9 26.1 0.53", "O 139 (InZn3) 2.67 2.78 2.85 2.70 2.95 0.09", "O 115 (Zn4) 2.76 -1.23 -0.87 0.88 -0.86 0.96", "O 101 (Zn4) 2.77 2.69 2.57 2.49 2.61 0.38", "O 120 (InZn3) 2.77 3.15 3.37 3.24 3.49 0.33", "O 114 (In2Zn2) 2.83 2.32 3.04 2.89 3.20 0.16", "O 91 (InZn3) 2.90 -2.29 -2.14 -2.03 -2.27 0.85", "O 98 (Zn3, was Zn4) 2.98 3.12 -4.01 -3.85 -4.13 0.62", "In 0 (5 O) 3.07 -153 -109 -108 -116 0.93", "Zn 71 (4 O) 3.32 23.6 25.4 25.8 26.0 0.91", "Zn 44 (4 O) 3.37 14.1 -9.7 -9.9 -10.1 0.76", "O 119 (InZn3) 3.39 1.75 1.65 1.63 -1.71 0.95", "Zn 18 (4 O) 3.63 25.9 -16.8 -17.1 -17.5 0.80", "Zn 27 (5 O, was 4 O) 3.80 -25.2 -21.2 -21.5 -22.0 0.68", "In 1 (6 O, was 5 O) 3.92 -128 -119 -118 -126 0.58", "Zn 43 (4 O) 3.97 25.8 -25.3 -25.6 -26.4 0.90"]}, "run_times": ["r²SCAN ground state, with core levels and field gradients, in VASP, 2 runs (150 to 151 atoms): 430 to 481 s each on 16 vCPUs (AMD EPYC).", "LAK ground state, with core levels and field gradients, in VASP (151 atoms): 467 s on 16 vCPUs (AMD EPYC).", "HSE06 ground state, with core levels and field gradients, in VASP (151 atoms): 1,653 s on 16 vCPUs (Intel Xeon)."]}